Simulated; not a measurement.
{"formula": "V2CoPt", "space_group": "P4/mmm", "property": "relaxed structure and formation energy", "method": {"name": "r²SCAN", "program": "dft", "known_error": "On magnetic metals in our tests, it missed measured formation enthalpies by 0.08 eV per atom and volumes by 2% on average. Its competing phases and elements may have used any of our builds. Put on one zero, their energies agreed within 0.13 meV per atom in nine of ten, but about one magnetic run in fifty ended in another state."}, "notes": ["A learned potential took the relaxation's first steps, and DFT finished it. No distortion of lower symmetry was looked for, except any that an order of spins or orbitals brings, so the crystal may be unstable against one.", "The values with spin–orbit coupling rest on a further run, with no atom moved and the spins started along c. All the others leave it out.", "The hull is built from a list of measured and predicted phases of these elements, in the same method. Most of those were relaxed by a learned potential and then loosely by DFT, which in a few left the potential's cell as it was.", "In our tests the cohesive energies of 22 transition metals missed by 0.4 eV per atom on average, and a compound carries its elements' errors in proportion.", "The states at the Fermi level are averaged over about 0.1 eV.", "The formation energy is relative to bcc V, ferromagnetic fcc Co (lower in r²SCAN than its usual form) and fcc Pt.", "Our list of phases has no other structure of this formula, so none was compared.", "r²SCAN puts the magnetic metals Cr, Fe and Co too low in energy beside many of their compounds, so one that has been made can seem unstable, most of all where that element is among its competing phases. In our tests, the formation energies of CoSb, Co₂P, Zr₂Co, HfCo₂, FeGe, FeSi and Cr₃Si lay about 0.1 to 0.2 eV per atom above measured ones, but those of Pt's alloys with Cr or Fe (CrPt₃, FePt, FePt₃ and Fe₃Pt) lay about as far below.", "r²SCAN can give a metal moments that are too large, or that the real one lacks, and can choose the wrong order."], "structure": {"cell": {"a": 3.72, "c": 3.724}, "sites": [["V", "2e", 0, 0.5, 0.5], ["Co", "1a", 0, 0, 0], ["Pt", "1c", 0.5, 0.5, 0]], "relaxed_in": "r²SCAN", "before_relaxation": {"source": "a calculated one, made by putting other elements into a structure from the Materials Project or the Crystallography Open Database and relaxing it with the learned potential PET-OMat", "space_group": "P4/mmm", "cell": {"a": 3.704, "c": 3.795}, "sites": [["V", "2e", 0, 0.5, 0.5], ["Co", "1a", 0, 0, 0], ["Pt", "1c", 0.5, 0.5, 0]]}}, "values": {"formation_energy_eV_per_atom": -0.353, "energy_above_hull_meV_per_atom": 63, "cohesive_energy_eV_per_atom": 5.29, "band_gap_eV": 0.0, "states_at_fermi_level_per_eV_per_atom": 0.8, "unenhanced_sommerfeld_coefficient_mJ_per_K2_per_mol_of_atoms": 1.88, "density_g_per_cm3": 11.47, "volume_Å3_per_atom": 12.88, "magnetic_order": "antiferromagnetic", "kind_of_order_is_decided_in_this_method": true, "net_moment_μB_per_formula_unit": 0.0, "formation_energy_with_spin_orbit_eV_per_atom": -0.358, "band_gap_with_spin_orbit_eV": 0.0, "states_at_fermi_level_with_spin_orbit_per_eV_per_atom": 0.81, "dimensions_of_bonding": 3, "is_polar": false, "nearest_neighbours_Å": {"Co–Pt": 2.63, "V–V": 2.63}, "neighbours": {"V": "4 V at 2.63 Å, 4 Co at 2.63 Å and 4 Pt at 2.63 Å [cuboctahedron]", "Co": "4 Pt at 2.63 Å and 8 V at 2.63 Å [cuboctahedron]", "Pt": "4 Co at 2.63 Å and 8 V at 2.63 Å [cuboctahedron]"}, "shortest_distances_of_other_pairs_Å": {"Co–Co": 3.72, "Pt–Pt": 3.72}, "lowest_mixture_of_other_formulas": [{"formula": "VCo", "space_group": "Pm-3m", "share_of_atoms": 0.5, "formation_energy_eV_per_atom": -0.155, "structure_is_from": "the Materials Project"}, {"formula": "VPt", "space_group": "Pmma", "share_of_atoms": 0.5, "formation_energy_eV_per_atom": -0.678, "structure_is_from": "the Materials Project"}], "energy_above_that_mixture_meV_per_atom": 63}, "run_times": {"relaxation_and_ground_state": ["The learned potential PET-OMat, first guess at the structure, which DFT may not use (4 atoms): 6 s on 4 vCPUs (Intel Xeon).", "r²SCAN single point, 11 runs: from 5 s (4 atoms, 864 k-points, light settings) to 35 s (8 atoms, 432 k-points, spin-polarised, light settings) on 4 vCPUs (AMD EPYC), summing to 3.0 min.", "r²SCAN single point (8 atoms, 1,944 k-points, spin-polarised): 17 s on 16 vCPUs (AMD EPYC).", "r²SCAN relaxation, 3 runs (4 atoms, 686 k-points): from 10 s (5 steps) to 19 s (spin-polarised, 5 steps) on 4 vCPUs (AMD EPYC), summing to 47 s.", "r²SCAN relaxation, 3 runs (5 steps): from 9 s (4 atoms, 3,888 k-points) to 33 s (8 atoms, 1,944 k-points, spin-polarised) on 16 vCPUs (AMD EPYC), summing to 52 s.", "r²SCAN single point with band energies (8 atoms, 1,944 k-points, bands at 205 k-points, spin-polarised): 26 s on 16 vCPUs (AMD EPYC).", "r²SCAN single point with density of states (8 atoms, 216 k-points, 1,728-point k-mesh for the density of states, spin-polarised): 16 s on 16 vCPUs (AMD EPYC).", "r²SCAN+SOC single point with density of states (8 atoms, 216 k-points, 1,728-point k-mesh for the density of states): 30 s on 16 vCPUs (AMD EPYC).", "Together these used 53 vCPU-minutes."]}}